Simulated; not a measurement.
{"formula": "CaRh2Si2", "space_group": "I4/mmm", "property": "electric field gradients and quadrupole couplings", "method": {"name": "r²SCAN", "program": "dft", "known_error": "In our tests on 74 crystals, 83 quadrupole couplings of various elements lay typically 10% from the measured ones, and within 25% four times in five, though small ones can be far off."}, "notes": ["The gradients are for atoms at rest. Vzz is the tensor's principal value of largest size. A coupling is the size of eQVzz/h, for the isotope's tabulated quadrupole moment Q (Stone, IAEA, INDC(NDS)-0833, 2021)."], "caution": "Some of these results are doubtful; see the notes after them.", "values": {"sites": {"Ca": {"Vzz_1e21_V_per_m2": -2.0, "asymmetry": 0.0, "Vzz_axis": "along c", "isotope": "43Ca", "quadrupole_coupling_size_MHz": 1.98, "highest_NQR_line_MHz": 0.424}, "Rh": {"Vzz_1e21_V_per_m2": -0.04}, "Si": {"Vzz_1e21_V_per_m2": 1.05, "asymmetry": 0.0}}}, "structure": {"cell": {"a": 4.074, "c": 10.001}, "sites": [["Ca", "2a", 0, 0, 0], ["Rh", "4d", 0, 0.5, 0.25], ["Si", "4e", 0, 0, 0.3727]], "relaxed_in": "r²SCAN", "starting_structure": "a calculated one from the Materials Project"}, "ground_state": {"method": "r²SCAN", "program": "dft", "energy_above_hull_meV_per_atom": 0, "magnetic_order": "none"}, "notes_on_the_results": {"notes": ["At Rh and Si, a coarser mesh of k-points may change the gradient by up to a quarter, or by 0.04 × 10²¹ V/m² where it is small.", "At Rh the asymmetry comes out as 0.00. Only Vzz is given as a value, and it shows only that the gradient is near zero, since in a metal so small a one may be mostly the k-mesh's noise."]}, "run_times": {"this_property": ["r²SCAN single point with electric field gradients, 2 runs (5 atoms): 8 s (2,304 k-points) and 12 s (4,800 k-points) on 4 vCPUs (AMD EPYC)."]}}